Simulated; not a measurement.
{"material": "Rh(111) on HfSiO₄(101) (zircon structure)", "family": "metal films on oxides and halides", "design": {"metal": "Rh(111)", "substrate": "HfSiO4(101)"}, "interface": "Rh(111) on HfSiO₄(101) (zircon structure)", "metal_structure": "fcc", "model": "A clean film on a clean face, at 0 K. It is strained to a common cell with at least six of its atoms to a layer, and never to a smaller one or a multiple of that, even where the two lattices match, so it usually meets the face at many different sites. The work of adhesion is the work to part them, or twice the metal's surface energy if that is less. The contact angle follows from it by the Young–Dupré equation.", "method": "r²SCAN+rVV10 with PAW at 450 eV, in the DFT code. The learned potential PET-MAD searched for the face's reconstruction and the film's placing, and DFT relaxed the lowest that it found, with the ceramic's lower half held and the film's outer layers rigid. There is no dipole correction. Each material's crystal and surface energy, and an insulator's band edges, were calculated once beforehand, and aren't among this design's timed runs.", "check_against_measurements": {"summary": "The work of adhesion was compared with published wetting, mostly read at second hand (Harding 1970, Ogino 1973, Li 1992, Gladkikh 2015, and others). Nearly all is of liquid drops, whose works were divided by 0.78, the median ratio of the liquids' measured tensions to the calculated surface energies. On 46 pairs, changes were 0.73 J/m² off, against 0.84 for predicting none, but changes of substrate alone were no better than predicting none, and Fe, Co and Ni on silica came out about 1 J/m² too low. So the least change is supported only for a change of metal. A single contact angle, fitted to all pairs, does better, at 0.60. Pairs that reacted in the laboratory were left out, though some are allowed here, such as Ti on MgO. The angle was not scored, and the height and the barrier are unchecked. Three pairs that were found later, on Y₂O₃ and BaTiO₃, were missed by 0.4 to 0.6 J/m², and leave those figures nearly as they are. Only 16 of the listed crystals were compared, so the rest are unchecked, as are films of Sb, Bi and compounds.", "properties": {"work of adhesion": {"bar": "missed, with an error in a change of 0.73 J/m² where at most 0.45 was allowed, and 73% of signs right where 80% were needed", "least_change_taken_as_resolved": "0.8 J/m²"}}, "failed": {"a work of adhesion's change between two substrates": "an error in a change of 0.68 J/m², against a bar of 0.45 and 0.60 for predicting no change"}}, "work_of_adhesion_J_per_m2": 1.39, "work_to_part_J_per_m2": 1.39, "work_to_part_before_sides_relax_J_per_m2": 1.68, "work_to_part_by_PET_MAD_J_per_m2": 0.9, "given_back_as_sides_relax_J_per_m2": {"film": 0.1, "ceramic": 0.2}, "contact_angle_degrees": 119, "metal_surface_energy_J_per_m2": 2.67, "ceramic_surface_energy_mean_of_both_faces_J_per_m2": 2.01, "first_layer_above_highest_ceramic_atom_angstrom": 2.24, "first_layer_to_nearest_ceramic_atom": {"Rh–Hf": {"least_angstrom": 2.58, "mean_angstrom": 3.17, "film_atoms": 14, "film_atoms_near_the_least": 4, "near_means_within_angstrom": 0.35}, "Rh–O": {"least_angstrom": 2.2, "mean_angstrom": 2.76, "film_atoms": 14, "film_atoms_near_the_least": 4, "near_means_within_angstrom": 0.35}, "Rh–Si": {"least_angstrom": 3.19, "mean_angstrom": 3.75, "film_atoms": 14, "film_atoms_near_the_least": 5, "near_means_within_angstrom": 0.35}}, "in_the_top_angstrom_of_a_cell_of_the_bare_face": "4 O, 1 Hf and 1 Si", "area_angstrom2": 87.4, "film_principal_strains": [0.0377, -0.0321], "angle_as_laid_between_film_shortest_in_plane_bond_and_face_shortest_repeat_degrees": 0.0, "k_mesh": [5, 2, 1], "electron_barrier_with_HSE06_edges_eV": 4.22, "ceramic_HSE06_gap_on_its_mesh_eV": 7.3, "barrier_range_over_the_middle_atoms_eV": 0.99, "barrier_definition": "The bulk's HSE06 conduction edge, lined up on the electrostatic potential at the slab's middle atoms, less the slab's r²SCAN+rVV10 Fermi level. The range is the span of those atoms' line-ups. That span is between single sites of a thin, relaxed slab, and isn't the mean's error. In 173 test designs the innermost atoms alone moved the mean by at most about 0.25 eV.", "bulk_HSE06_and_r2SCAN_edges_seconds_on_16_CPUs": 36, "structure_relaxed_by_PET_MAD": {"cell_angstrom": [[5.518, 0.0, 0.0], [0.684, 15.834, 0.0], [0.0, 0.0, 27.157]], "elements": ["Hf", "Hf", "Hf", "O", "O", "O", "O", "O", "O", "O", "O", "O", "O", "O", "O", "Si", "Si", "Si", "Si", "Si", "Si", "O", "O", "O", "O", "O", "O", "O", "O", "O", "O", "O", "O", "Hf", "Hf", "Hf", "Hf", "Hf", "Hf", "O", "O", "O", "O", "O", "O", "O", "O", "O", "O", "O", "O", "Si", "Si", "Si", "Si", "Si", "Si", "O", "O", "O", "O", "O", "O", "O", "O", "O", "O", "O", "O", "Hf", "Hf", "Hf", "Rh", "Rh", "Rh", "Rh", "Rh", "Rh", "Rh", "Rh", "Rh", "Rh", "Rh", "Rh", "Rh", "Rh", "Rh", "Rh", "Rh", "Rh", "Rh", "Rh", "Rh", "Rh", "Rh", "Rh", "Rh", "Rh", "Rh", "Rh", "Rh", "Rh", "Rh", "Rh", "Rh", "Rh", "Rh", "Rh", "Rh", "Rh", "Rh", "Rh", "Rh", "Rh", "Rh", "Rh", "Rh", "Rh", "Rh", "Rh", "Rh", "Rh", "Rh", "Rh", "Rh", "Rh", "Rh", "Rh"], "positions_angstrom": [[0.787, 1.461, 5.626], [4.694, 6.739, 5.626], [3.083, 12.017, 5.626], [1.772, 3.197, 5.501], [5.679, 8.475, 5.501], [4.068, 13.753, 5.501], [3.321, 5.29, 5.5], [1.71, 10.568, 5.5], [4.933, 0.012, 5.5], [4.683, 2.662, 5.895], [3.071, 7.94, 5.895], [1.46, 13.218, 5.895], [2.343, 0.309, 6.289], [0.731, 5.587, 6.289], [4.638, 10.865, 6.289], [2.073, 4.594, 6.246], [0.462, 9.872, 6.246], [4.368, 15.15, 6.246], [4.738, 2.62, 7.476], [3.127, 7.898, 7.476], [1.516, 13.176, 7.476], [0.556, 1.631, 7.64], [4.463, 6.909, 7.64], [2.851, 12.187, 7.64], [2.191, 4.507, 7.919], [0.579, 9.785, 7.919], [4.486, 15.063, 7.919], [3.47, 2.039, 8.279], [1.858, 7.317, 8.279], [5.765, 12.595, 8.279], [4.924, 4.003, 8.279], [3.313, 9.281, 8.279], [1.701, 14.559, 8.279], [2.064, 0.515, 8.593], [0.452, 5.793, 8.593], [4.359, 11.071, 8.593], [3.156, 3.798, 9.643], [1.519, 9.078, 9.647], [5.452, 14.356, 9.649], [0.319, 0.296, 9.991], [4.225, 5.579, 10.038], [2.578, 10.854, 9.983], [1.765, 2.26, 9.997], [5.66, 7.548, 10.014], [4.062, 12.81, 10.023], [1.462, 5.066, 10.305], [5.297, 10.349, 10.375], [3.725, 15.633, 10.393], [4.652, 2.644, 10.65], [3.025, 7.975, 10.65], [1.458, 13.261, 10.646], [0.475, 1.694, 10.792], [4.358, 7.001, 10.809], [2.746, 12.248, 10.778], [1.564, 4.96, 11.95], [5.395, 10.287, 12.033], [3.936, 15.508, 12.027], [2.868, 3.963, 11.962], [1.2, 9.312, 12.031], [5.269, 14.575, 11.929], [0.57, 1.629, 12.385], [4.436, 7.007, 12.409], [2.774, 12.134, 12.372], [0.262, 4.341, 12.646], [4.105, 9.683, 12.829], [2.763, 14.782, 12.88], [3.506, 1.039, 12.869], [1.795, 6.354, 12.708], [5.591, 11.717, 12.783], [4.431, 2.881, 12.73], [2.73, 8.143, 12.744], [1.216, 13.402, 12.748], [7.381, 16.818, 15.094], [8.724, 19.053, 15.182], [7.692, 12.203, 15.202], [8.882, 14.507, 15.012], [4.639, 16.776, 15.035], [6.002, 19.047, 15.271], [6.554, 5.489, 15.125], [7.859, 7.705, 15.316], [9.202, 9.965, 15.016], [4.961, 12.226, 15.044], [6.153, 14.533, 15.204], [9.327, 5.465, 15.17], [5.109, 7.705, 15.154], [6.446, 9.956, 15.17], [6.032, 16.079, 17.301], [7.379, 18.291, 17.354], [6.282, 11.531, 17.308], [7.544, 13.79, 17.306], [8.803, 16.05, 17.272], [4.596, 18.308, 17.303], [5.196, 4.759, 17.322], [6.452, 7.004, 17.353], [7.781, 9.283, 17.316], [9.084, 11.502, 17.31], [4.733, 13.79, 17.213], [7.948, 4.749, 17.309], [9.256, 6.999, 17.358], [5.008, 9.262, 17.297], [4.705, 15.33, 19.47], [5.985, 17.592, 19.47], [4.904, 10.806, 19.47], [6.184, 13.068, 19.47], [7.464, 15.33, 19.47], [8.744, 17.592, 19.47], [3.822, 4.02, 19.47], [5.102, 6.282, 19.47], [6.383, 8.544, 19.47], [7.663, 10.806, 19.47], [8.943, 13.068, 19.47], [6.581, 4.02, 19.47], [7.862, 6.282, 19.47], [9.142, 8.544, 19.47], [7.398, 16.838, 21.657], [8.678, 19.1, 21.657], [7.597, 12.314, 21.657], [8.877, 14.576, 21.657], [4.639, 16.838, 21.657], [5.919, 19.1, 21.657], [6.515, 5.528, 21.657], [7.795, 7.79, 21.657], [9.076, 10.052, 21.657], [4.838, 12.314, 21.657], [6.118, 14.576, 21.657], [9.274, 5.528, 21.657], [5.036, 7.79, 21.657], [6.316, 10.052, 21.657]]}, "structure_relaxed_by_DFT": {"cell_angstrom": [[5.518, 0.0, 0.0], [0.684, 15.834, 0.0], [0.0, 0.0, 27.157]], "elements": ["Hf", "Hf", "Hf", "O", "O", "O", "O", "O", "O", "O", "O", "O", "O", "O", "O", "Si", "Si", "Si", "Si", "Si", "Si", "O", "O", "O", "O", "O", "O", "O", "O", "O", "O", "O", "O", "Hf", "Hf", "Hf", "Hf", "Hf", "Hf", "O", "O", "O", "O", "O", "O", "O", "O", "O", "O", "O", "O", "Si", "Si", "Si", "Si", "Si", "Si", "O", "O", "O", "O", "O", "O", "O", "O", "O", "O", "O", "O", "Hf", "Hf", "Hf", "Rh", "Rh", "Rh", "Rh", "Rh", "Rh", "Rh", "Rh", "Rh", "Rh", "Rh", "Rh", "Rh", "Rh", "Rh", "Rh", "Rh", "Rh", "Rh", "Rh", "Rh", "Rh", "Rh", "Rh", "Rh", "Rh", "Rh", "Rh", "Rh", "Rh", "Rh", "Rh", "Rh", "Rh", "Rh", "Rh", "Rh", "Rh", "Rh", "Rh", "Rh", "Rh", "Rh", "Rh", "Rh", "Rh", "Rh", "Rh", "Rh", "Rh", "Rh", "Rh", "Rh", "Rh", "Rh", "Rh"], "positions_angstrom": [[0.787, 1.461, 5.626], [4.694, 6.739, 5.626], [3.083, 12.017, 5.626], [1.772, 3.197, 5.501], [5.679, 8.475, 5.501], [4.068, 13.753, 5.501], [3.321, 5.29, 5.5], [1.71, 10.568, 5.5], [4.933, 0.012, 5.5], [4.683, 2.662, 5.895], [3.071, 7.94, 5.895], [1.46, 13.218, 5.895], [2.343, 0.309, 6.289], [0.731, 5.587, 6.289], [4.638, 10.865, 6.289], [2.073, 4.594, 6.246], [0.462, 9.872, 6.246], [4.368, 15.15, 6.246], [4.738, 2.62, 7.476], [3.127, 7.898, 7.476], [1.516, 13.176, 7.476], [0.556, 1.631, 7.64], [4.463, 6.909, 7.64], [2.851, 12.187, 7.64], [2.191, 4.507, 7.919], [0.579, 9.785, 7.919], [4.486, 15.063, 7.919], [3.47, 2.039, 8.279], [1.858, 7.317, 8.279], [5.765, 12.595, 8.279], [4.924, 4.003, 8.279], [3.313, 9.281, 8.279], [1.701, 14.559, 8.279], [2.064, 0.515, 8.593], [0.452, 5.793, 8.593], [4.359, 11.071, 8.593], [3.162, 3.792, 9.648], [1.523, 9.076, 9.652], [5.461, 14.35, 9.652], [0.32, 0.298, 9.985], [4.226, 5.582, 10.035], [2.575, 10.854, 9.976], [1.759, 2.264, 9.988], [5.655, 7.554, 10.012], [4.06, 12.807, 10.026], [1.46, 5.078, 10.285], [5.29, 10.36, 10.363], [3.718, 15.64, 10.371], [4.648, 2.638, 10.638], [3.02, 7.97, 10.638], [1.462, 13.261, 10.631], [0.474, 1.696, 10.792], [4.355, 7.004, 10.811], [2.741, 12.246, 10.78], [1.554, 4.964, 11.926], [5.388, 10.301, 12.017], [3.947, 15.505, 11.996], [2.859, 3.964, 11.931], [1.198, 9.331, 12.014], [5.281, 14.575, 11.879], [0.573, 1.638, 12.388], [4.426, 7.016, 12.414], [2.74, 12.118, 12.378], [0.247, 4.35, 12.612], [4.1, 9.684, 12.802], [2.792, 14.764, 12.854], [3.523, 1.032, 12.833], [1.786, 6.348, 12.703], [5.565, 11.735, 12.773], [4.418, 2.889, 12.736], [2.718, 8.152, 12.749], [1.21, 13.419, 12.755], [7.397, 16.8, 15.052], [8.706, 19.06, 15.133], [7.709, 12.186, 15.12], [8.856, 14.521, 14.989], [4.625, 16.788, 14.989], [6.016, 19.039, 15.208], [6.579, 5.476, 15.04], [7.864, 7.693, 15.259], [9.211, 9.949, 14.989], [4.958, 12.212, 14.991], [6.126, 14.533, 15.16], [9.344, 5.456, 15.124], [5.118, 7.692, 15.098], [6.433, 9.952, 15.129], [6.062, 16.062, 17.255], [7.389, 18.281, 17.31], [6.296, 11.523, 17.258], [7.566, 13.766, 17.243], [8.825, 16.036, 17.225], [4.614, 18.297, 17.251], [5.212, 4.745, 17.278], [6.46, 6.994, 17.304], [7.79, 9.266, 17.272], [9.079, 11.503, 17.252], [4.773, 13.771, 17.201], [7.962, 4.74, 17.264], [9.277, 6.983, 17.308], [5.014, 9.252, 17.251], [4.712, 15.322, 19.406], [5.992, 17.584, 19.406], [4.91, 10.799, 19.406], [6.191, 13.061, 19.406], [7.471, 15.322, 19.406], [8.751, 17.584, 19.406], [3.829, 4.013, 19.406], [5.109, 6.275, 19.406], [6.389, 8.537, 19.406], [7.67, 10.799, 19.406], [8.95, 13.061, 19.406], [6.588, 4.013, 19.406], [7.868, 6.275, 19.406], [9.149, 8.537, 19.406], [7.405, 16.83, 21.594], [8.685, 19.092, 21.594], [7.603, 12.307, 21.594], [8.884, 14.568, 21.594], [4.645, 16.83, 21.594], [5.926, 19.092, 21.594], [6.522, 5.521, 21.594], [7.802, 7.783, 21.594], [9.082, 10.045, 21.594], [4.844, 12.307, 21.594], [6.124, 14.568, 21.594], [9.281, 5.521, 21.594], [5.043, 7.783, 21.594], [6.323, 10.045, 21.594]]}, "run_times": ["search of a film's placings with PET-MAD (128 atoms): 101 s on 16 vCPUs (AMD EPYC).", "r²SCAN+rVV10 relaxation of a slab, 5 runs (56 to 128 atoms): 59 to 676 s each on 16 vCPUs (AMD EPYC, Intel Xeon).", "r²SCAN+rVV10 levels of a slab (128 atoms): 106 s on 16 vCPUs (AMD EPYC)."]}